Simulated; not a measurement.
{"formula": "Cd2GeSiAs4", "space_group": "I-4", "property": "Pockels effect", "method": {"name": "r²SCAN perturbation theory for χ⁽²⁾, the Raman tensors and the Born charges, and r²SCAN+rVV10 finite displacements for the vibrations at Γ, in a clamped cell at 0 K and at low optical frequency", "program": "The DFT code, with our own scripts for combining those by Veithen, Gonze and Ghosez's formula", "known_error": "The error of these figures isn't known, since our tests against measurement counted no such run."}, "caution": "Some of these results are doubtful; see the notes after them.", "values": {"largest_r_pm_per_V": null, "largest_n3r_pm_per_V": null, "largest_n3r_over_the_permittivity_along_the_field_pm_per_V": null}, "structure": {"cell": {"a": 5.927, "c": 11.061}, "sites": [["Cd", "2a", 0, 0, 0], ["Cd", "2c", 0, 0.5, 0.25], ["Ge", "2b", 0, 0, 0.5], ["Si", "2d", 0, 0.5, 0.75], ["As", "8g", 0.2158, 0.2557, 0.6278]], "relaxed_in": "r²SCAN+rVV10", "starting_structure": "a calculated one from the Open Quantum Materials Database"}, "ground_state": {"method": "r²SCAN+rVV10", "program": "dft", "energy_above_hull_meV_per_atom": 0, "magnetic_order": "none"}, "notes_on_the_results": {"notes": ["This run failed a check, so its figures are only in these notes, as calculated, and aren't given as values. In r²SCAN+rVV10 the least direct gap is only 0.65 eV, which is too small for us to rely on a response of third order.", "The electrons' response keeps r²SCAN's own gap, which is about 0.7 eV on its k-mesh, though a mesh can miss the band edges. The cell is clamped, as above its acoustic resonances, so the part that a piezoelectric strain adds is left out.", "r in pm/V, with its electrons' and its ions' parts in brackets, and x, y and z along a, b and c: r₆₃ = −4.70 (−5.11, +0.41), r₄₁ = −4.30 (−4.99, +0.69), r₅₁ = +0.42 (+0.43, −0.01), r₁₃ = +0.32 (+0.44, −0.13), and symmetry gives the rest.", "The largest coefficient for any polarisation of the light and direction of the field is 5.15 pm/V, for light polarised at θ = 58° from z and φ = −43° from x, and a field at θ = 49° from z and φ = −41° from x. The clamped permittivity along that field is 15.0.", "Of that coefficient, taken as positive, the electrons give +5.82 pm/V and the ions −0.67. The ions' largest parts come from the vibrations at 260 cm⁻¹ (−0.20 pm/V, with its kinetic energy 52% on Ge and 47% on As), 103 cm⁻¹ (−0.19 pm/V, with 44% on As, 27% on Cd and 22% on Ge) and 199 cm⁻¹ (−0.13 pm/V, with 65% on As, 24% on Cd and 11% on Ge).", "The electrons' refractive index n at low frequency is 3.539 for light polarised across c and 3.582 along it. A field E changes the refractive index n by −n³rE/2.", "The product n³r reaches 231 pm/V, for about the same light and field as r.", "The ratio of n³r to the clamped permittivity along the field reaches 15.4 pm/V, for about the same light and field as r.", "The remaining notes are on the crystal's structure and ground state.", "At its size, the gap in r²SCAN+rVV10 is typically 20 to 40% too narrow, by our tests, and can be under half the real one."]}, "run_times": {"this_property": ["r²SCAN DFPT Raman tensors and χ⁽²⁾ with their ground state (8 atoms, 4×4×4 k-mesh, 9×9×9 k-mesh for the density and further k-points of its own for the field's response): 17 min on 16 vCPUs (AMD EPYC).", "r²SCAN+rVV10 finite-difference Γ-point phonons with their ground state (8 atoms, 200 k-points): 1.9 min on 16 vCPUs (AMD EPYC).", "r²SCAN DFPT permittivity and Born charges with their ground state (8 atoms, 200 k-points, further k-points of its own for the field's response): 1.8 min on 16 vCPUs (AMD EPYC).", "Together these used 5.6 vCPU-hours."]}}